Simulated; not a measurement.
{"film": "CuAl", "face": "η₂-CuAl(001)", "precursor": "Cu(hfac)2", "co_reactants": ["Al(CH3)3"], "abbreviations": {"Hhfac": "hexafluoroacetylacetone (enol), C5H2O2F6", "hfac": "hexafluoroacetylacetonate, C5HO2F6"}, "about": "A calculated cycle of thermal atomic layer deposition (ALD), in growth on one face of the film itself, so it says nothing of nucleation on another material. Its values are calculated, and use a measurement only where they say so. The precursor and the process may never have been tried, and volatility wasn't calculated. * marks an adsorbed species, (g) a gas and (s) a solid. Formulas show which atoms are joined, and no multiple bonds.", "caveat": "In rev-vdW-DF2's tests of this slab with Cl, CO and an adatom, a finer k-mesh than the energies' moved an energy of adsorption by up to 0.02 eV (1.6%), a wider cell (where the site was the same) by 0.01 eV (1.1%), and more held layers by 0.05 eV (3.6%), where the percentages are of those energies' mean size. The film is taken to be this form of the crystal, though it may grow in another, or be amorphous.", "series": ["Thermal ALD on η₂-CuAl(001) with Al(CH3)3, in which the metal's precursor changes", "Thermal ALD on η₂-CuAl(001) from Cu(hfac)2, in which the co-reactant changes", "Thermal ALD from Cu(hfac)2 and Al(CH3)3, in which the film or its face changes"], "conditions": "Cu(hfac)2 at 10 Pa for 2 s, then Al(CH3)3 at 100 Pa for 10 s, each followed by 5 s in vacuum. Single Al(CH3)3 units are in equilibrium with larger molecules, which are taken to land as such units with no barrier.", "method": {"slab": "The slab was cut from the crystal at rev-vdW-DF2's lattice (a = 12.064, b = 4.085, c = 6.914 Å), and is 11.3 Å thick, with its lowest 70% of atoms held and Al and Cu outermost. That cell is monoclinic, with β = 124.9°. In rev-vdW-DF2 it had the lowest surface energy of 43 endings of 6 low-index faces that aren't polar, each in its smallest cell, at chemical potentials midway between those of the film's equilibria with its two neighbouring solids.", "dft": "Plane-wave PAW DFT in our DFT code. Each adsorbed fragment and each step was calculated alone on a slab about 11 to 14 Å wide. Learned potentials proposed poses and paths, and rev-vdW-DF2 gave the structures and the adsorbates' harmonic vibrations. r²SCAN+rVV10, optB88-vdW and RPBE are single points on those. optB88-vdW is close kin to rev-vdW-DF2, so their agreement shows little. RPBE has no dispersion, and can leave a molecule unbound on those structures, which acts as a false barrier to its landing, so its kinetics means little for bulky precursors.", "network": "The steps were listed by rule: the loss of each ligand, the scissions of small fragments, chosen transfers of H and of ligands, and the ways to volatile products. A step outside that list may be faster. A metal complex or silane that any of our cycles doses is taken only in the pose in which it lands, even where a step makes it on the face. Some have a form that is lower by 0.2 to about 2 eV, so such a step can be far too slow. A larger ligand breaks down only by the one or two routes that a rough search with the learned potential PET-MAD found easiest, and takes H in one order. That choice matters: for one Ru precursor, adding other cycles' carbon fragments cut the growth 7 to 600 times, and the precursor's own deposition thousands of times. The co-reactant by itself runs on all this cycle's steps, which depend on the precursor's ligands, so its own deposit, and whether growth counts as self-limited, can differ greatly between cycles on one face.", "rates": "Harmonic transition-state theory, on the adsorbates' own modes less a saddle's lowest, with those under 50 cm⁻¹ raised to that, and ideal gases with their full entropy. There's no tunnelling, and equivalent paths count once. Diffusion and a molecule's landing in its adsorbed state are assumed to have no barrier. An atom joins or leaves a solid, with no barrier, as a bare adatom. On a flat face a lone one usually lies well above the solid, so the last ligand may leave more easily at a real step or island. A metal atom can also do so with one of the face's O, as at a kink, and in a further run with one halogen. Either can give etching, which may or may not be real. Where DFT's layers of a compound film's own elements, or of Al or Zn, gather into islands, atoms also pass straight between those and the solids, which can speed etching as well as growth, though a step's values are a lone adatom's. Other atoms first have to leave theirs.", "simulation": "Our own mean-field rate equations, with 15 sites a nm² and nothing fitted to measurements, ran from the clean face for up to 100 cycles. Residues can go on building up for thousands, so even a growth that isn't marked as still changing may later fall, or stop. By-products never return, one with a metal, Si or B but no C or H leaves no faster than its vapour pressure in that functional allows (where it isn't also a reactant, and the calculated solids and 100 Pa of O2 can make it up; RPBE's is often many powers of ten above the others', and can give false etching), and the face keeps its structure. In a cycle, residues stay on top and block the face, and a solid that their chemical potentials favour is only noted. The precursor was also run by itself, on the steps that all its cycles on this face share, and once more with its metal's carbides, nitrides, oxides and phosphides free to grow and one atomic layer of the film within reach. Any carbon of its own can also become graphite, with no barrier, in a third such run, and in no other. In those three its own O, and its N except on a nitride, are crowded as its other fragments are. No other solid has a surface of its own, so the model can miss the growth of an oxide that ends a real window. The cycles ended sooner only where they repeated exactly, or were very slow to integrate. Any others are marked as still changing if their deposit varied by over 5% plus 0.005 atoms a nm² in the last 30, unless they swing. A swing's mean can depend on the time steps. The metal and each calculated compound of the film's two elements can grow, with no barrier to nucleation or to mixing, though a bare metal atom reaches a compound only through its pure solid, and one atomic layer of the earlier film can react in each cycle, or in the whole of a reactant's run by itself. Many windows rest on that depth. Bare foreign adatoms that are under 1e-20 a site name no solid, unless the face also holds islands of them, or bare carbon chains.", "crowding": "A fragment's binding weakens as in DFT's layers of it, or of one with the same two or more atoms other than H, and steeply beyond the densest, which a small cell can make too sharp for a large ligand. Any other, and NH3, is raised by the layer's spreading pressure times its van der Waals footprint, and if it's volatile by at most its binding. Any attraction in DFT's layers is left out, unless single atoms gather into islands. A gas with a calculated vapour pressure counts as volatile above 1e-4 Pa, a sharp switch that can itself start or stop the growth. Only this cycle's own layers lend their curves, so another cycle on this face may crowd the same fragment differently. A molecule that may lie on top of the layer takes almost no room, so one that evaporates slowly can pile up past a layer. A metal complex's saddle is raised as its reactants are, and any other by the mean of its two sides. There are no hydrogen bonds between unlike species, so NH3 and H2O are hindered too much. In 5678 of our rev-vdW-DF2 calculations of a fragment or a saddle in a layer of another, made after this rule was chosen, the mean rise was 0.52 eV, and 0.80 eV by this rule, whose mean error was 0.50 eV (77% of the rises' mean size). 40% of those layers were of O, CO, Cl or F, and 75% on pure metals. A full layer can jam, since a step's products need their whole size in it, which can give a false lack of growth. Growth can be very sensitive to those sizes: making one residue 7% smaller cut one cycle's a hundredfold, and giving fragments that differ only in H their own sizes, in place of one, moved some onsets by over 200 K, in several functionals alike. The model also assumes that H crowds only H, that bare metal atoms crowd only each other, that a co-reactant's own O, N, halogen, Si, B, Al or Zn species crowd only each other (but for O beside a halide or oxide precursor), and that all the rest crowd each other. In DFT's layers those groups do crowd each other. The assumption stands in for a real layer's defects and for reactions on top of it, so the groups' amounts can add up to more than a real face holds. One further run has a single group. Where a layer was calculated in two cells, and its lone fragment binds more strongly in the wider one than in the narrower, that gain is left out, as is any smaller repulsion."}, "checks_against_measurements": ["This model missed our pass mark against published processes (70% of each outcome right, and temperatures within 50 K, better than guessing their median and 75% in order). So did an earlier version, whose cases guided its changes. It ran at its own doses, on flat faces, and is fitted to no case, but wasn't built blind to any. Growth counted, self-limited or not, at any temperature that the paper tried, unless one foreign solid stayed favoured. The figures are rev-vdW-DF2's. Its new cases are too few for a pass. Of 6 processes that grew the metal, it grew it in 3, but all of those are just old cases with one more dose. In 6 that grew an oxide or a nitride, it grew no metal, but nothing else either. For 7 precursors, its temperatures of decomposition were a mean 219 K from the published ones (42% of the absolute temperature; +162 K with its sign), or 120 K (23%; +40 K) if their carbon can become graphite, against 85 K for guessing their median. Many of the published ones are only upper bounds, and one is disputed. On the old cases, which are no test of the changes, it grew the metal in 19 of the 24 that did (RPBE in 4, and rev-vdW-DF2 in 2 if every adsorbate crowds every other), and wrongly in 3 of the 11 that didn't. It was off by 78 K (16%; +58 K) in 18 lowest reported temperatures of growth, against 47 K for guessing, and by 267 K (50%; +255 K) in 8 of decomposition, or 126 K (24%; +37 K) with graphite, against 86 K. Temperatures outside 50 to 650 °C count as those ends, and without graphite 9 of the 15 precursors didn't decompose below 650 °C. Most of the processes that grew the metal burn the ligands of Ru, Rh or Ir, and none confirms the model's growth from a chloride, or of a silicide or an aluminide.", "The model also missed our pass mark on published processes for Co, Cu, Ni, Pt, W and four nitrides, with no silicide or aluminide among them. They were listed beforehand, but the model was then changed after runs on closely related cycles, and a few weren't calculated. In rev-vdW-DF2 it grew the metal in 13 of 15 that did (7 if every adsorbate crowds every other, and 4 in RPBE), though two of those were only a Cu precursor's own decomposition. The count stayed at 13 until more of nitrogen's steps were added, which made it 14, but that came after these results had been seen, so the gain is no test. It grew the metal in just 2 of 12 more that had been set aside as poorer tests. It grew a conducting nitride in 2 of 10 that did, and only from 450 °C. Of 28 that gave an oxide, another nitride or nothing, it wrongly grew the conductor in 11 (4 with that crowding), and nothing in 14. With O₂ or O₃ as the only co-reactant, all 12 processes of Co, Cu, Ni and W really gave oxides, but it gave the metal in 7. It was off by a mean 122 K (23% of the absolute temperature; +89 K with its sign) in 11 lowest reported temperatures of growth, most of all on the nitrides, against 79 K for guessing their median. In 11 temperatures of decomposition, many only bounds and none on Cu or Ni, it was off by 264 K (51%; +264 K), or 135 K (26%; +84 K) with graphite, against 66 K. Those figures count as 650 °C the 2 that didn't grow below that, and the 7 that didn't decompose (1 with graphite).", "Against the tabulated enthalpies of 26 whole reactions of 12 precursors (halides, carbonyls and RuO₄), for each molecule of precursor, the mean absolute error was 1.57 eV (47% of the mean size) in rev-vdW-DF2, 1.59 (47%) in r²SCAN+rVV10, 1.94 (57%) in optB88-vdW and 1.76 (52%) in RPBE. Every one was too far uphill in every method, so the methods' spread doesn't show this error. VASP repeated three of them in all but RPBE, and was a further 0.05 to 0.36 eV uphill (2% to 13% of the error). In rev-vdW-DF2, 93 differences between them of over 0.3 eV (5.1 on average) were 15% off, and 95% had the right sign. So rev-vdW-DF2 missed our pass mark (0.5 eV and 15%). For 3 that burn two precursors' ligands, the mean absolute error was 5.53 eV (8.9% of the mean size) in rev-vdW-DF2, 4.46 (7.1%) in r²SCAN+rVV10, 5.67 (9.1%) in optB88-vdW and 4.88 (7.8%) in RPBE. So rev-vdW-DF2 missed our pass mark (the same).", "Against 15 barriers of small molecules on Ru, Rh, Ir and NiAl, derived from measurements (three are those of functionals that match molecular beams, one of them RPBE), the mean absolute error was 0.41 eV (46% of the mean size) in rev-vdW-DF2, 0.50 (55%) in r²SCAN+rVV10, 0.35 (39%) in optB88-vdW and 0.16 (18%) in RPBE. On average rev-vdW-DF2 put the 7 from the gas 0.56 eV (77%) too low, the 5 splittings on the surface 0.29 eV (31%) too low and the 3 recombinations 0.28 eV (22%) too high. In rev-vdW-DF2, 29 differences between them of over 0.2 eV (0.87 on average) were 58% off, and 86% had the right sign. So rev-vdW-DF2 missed our pass mark (0.2 eV and 25%, with differences under 50% off and 85% right in sign). RPBE met it. Trends between faces are barely tested. No measured case had a halogen, a precursor or a large ligand, or was on Mo or a silicide.", "Against 9 binding energies of H, O and small molecules on Ru, Rh and Ir, derived from measurements, the mean absolute error was 0.33 eV (29% of the mean size) in rev-vdW-DF2, 0.49 (43%) in r²SCAN+rVV10, 0.33 (29%) in optB88-vdW and 0.29 (25%) in RPBE. In rev-vdW-DF2, all of them were too strong. RPBE's error is mostly that of NH₃ and two alkanes, which it binds too weakly or not at all. In rev-vdW-DF2, 7 differences between them of over 0.2 eV (0.61 on average) were 25% off, and 100% had the right sign. So rev-vdW-DF2 missed our pass mark (0.2 eV and 25%, with differences under 50% off and 85% right in sign). Trends between faces are barely tested. No measured case had a halogen, a precursor or a large ligand, or was on Mo or a compound."], "this_network": {"fragments": 81, "steps": {"with a saddle": 105, "with no saddle on their lowest proposed path": 2, "with an estimated top": 4, "dropped, since a fragment of theirs falls apart by itself": 1}, "layers": 15}, "how_steps_are_given": "Each functional's list is the reaction energy and the barrier (electronic, in eV), and log10 of the rate constant per second at 200, 300 and 400 °C. All are for the bare face, and count from reactants that lie apart, so crowding changes them. A rate is the constant times each reactant's coverage, and a landing's is for one site at its dose's pressure. The bonds and the prefactor are rev-vdW-DF2's, and the prefactor goes with the electronic barrier at 300 °C. The lists of fastest steps rank only scissions, chosen transfers and desorption, and not additions or most other reverse steps, which may be faster.", "cycle": {"simulation": "rev-vdW-DF2's at 400 °C", "outcome": "no growth of CuAl, with solid Al2O3 favoured; the co-reactant by itself, from the clean face, goes on depositing its own metal", "route": "A closed route for one unit of film, which doesn't run at any useful rate. It's pieced together from the commonest steps in any of that simulation's cycles, with a preference for taking up a co-reactant and for ordinary by-products.", "net": {"reaction": "Cu(hfac)2(g) + Al(CH3)3(g) → CuAl(s) + 7/4 Hhfac(g) + 3/4 CH3CCH(g) + 3/2 CH3F(g) + 1/2 CO(g)", "electronic energy, and free energy at 200, 300 and 400 °C with each gas at 1 bar, in eV": {"rev-vdW-DF2": [0.73, -1.04, -1.39, -1.74], "r²SCAN+rVV10": [1.23, -0.53, -0.89, -1.23], "optB88-vdW": [0.99, -0.78, -1.13, -1.48], "RPBE": [0.55, -1.21, -1.57, -1.91]}, "agreement": "The functionals agree on the sign at 300 °C, where they differ by up to 0.68 eV, or 55% of its mean size.", "by_other_methods": {"about": "Enthalpy at 298 K, partly from measurement. The gases and the solid's free atoms are in each method, in Gaussians, with rev-vdW-DF2's vibrations. The atoms condense by their elements' measured enthalpies of sublimation (CRC Handbook, 2000), and a compound forms from its elements in rev-vdW-DF2. It has no spin–orbit coupling, whose lowering of a heavy atom would put deposition further downhill. No rate or simulation uses it. Against the tabulated enthalpies of 12 reductions of gaseous halides and oxides by H₂, the mean absolute error was 0.46 eV (20% of the mean size) in ωB97M-V, 0.55 (23%) in ωB97M(2) and 0.35 (15%) in CCSD(T). So ωB97M-V missed our pass mark (0.5 eV and 15%). On the 26 reactions by which the slabs' methods were checked, the mean absolute error was 0.72 eV (21% of the mean size) in ωB97M-V, 0.85 (25%) in ωB97M(2) and 0.32 (9.4%) in CCSD(T). On the 3 that burn ligands, the mean absolute error was 1.68 eV (2.7% of the mean size) in ωB97M-V, 1.68 (2.7%) in ωB97M(2) and 0.32 (2.1%) in CCSD(T) (on the 1 that gave a value). No scored case had Rh or Ir.", "enthalpy_at_25_°C_eV": {"ωB97M-V": 1.05, "ωB97M(2)": 0.84}}}, "doses": [{"dose": "Cu(hfac)2", "sum": "Cu(hfac)2(g) + 1/2 Al(CH3)2* + 1/2 Al(CH3)* → CuAl(s) + 7/4 Hhfac(g) + 3/4 CH3CCH(g) + 1/2 CO(g) + 3/2 F*", "steps": [{"step": "Cu(hfac)2(g) → Cu(hfac)2*", "rev-vdW-DF2": [-5.24, 0.0, 3.6, 3.5, 3.5], "r²SCAN+rVV10": [-5.44, 0.0, 3.6, 3.5, 3.5], "optB88-vdW": [-5.73, 0.0, 3.6, 3.5, 3.5], "RPBE": [-2.63, 0.0, 3.6, 3.5, 3.5]}, {"step": "Cu(hfac)2* → Cu(hfac)* + hfac*", "times": "3/4", "rev-vdW-DF2": [-1.48, 0.28, 9.8, 10.3, 10.7], "r²SCAN+rVV10": [-1.35, 0.53, 7.2, 8.2, 8.9], "optB88-vdW": [-1.54, 0.2, 10.7, 11.1, 11.3], "RPBE": [-1.23, 0.13, 11.5, 11.7, 11.9], "bonds_at_the_saddle": "Cu–O 3.65 Å", "log10_prefactor": 12.8}, {"step": "Cu(hfac)2* → Cu(CF2C(O)CHC(CF3)O)(hfac)* + F*, with no saddle by assumption", "times": "1/4", "note": "Many starts of Cu(hfac)2* fell apart as they relaxed on the learned potential PET-MAD, so the simulation lets it split and rejoin with no saddle, beside any path that has one. DFT didn't test that.", "reaction_energy_eV": {"rev-vdW-DF2": -2.26, "r²SCAN+rVV10": -2.28, "optB88-vdW": -2.41, "RPBE": -2.24}}, {"step": "Cu(CF2C(O)CHC(CF3)O)(hfac)* → Cu(hfac)* + CF2C(O)CHC(CF3)O*", "times": "1/4", "rev-vdW-DF2": [-1.1, 0.16, 10.8, 11.1, 11.4], "r²SCAN+rVV10": [-0.96, 0.19, 10.5, 10.9, 11.2], "optB88-vdW": [-1.09, 0.15, 10.9, 11.2, 11.4], "RPBE": [-1.02, 0.1, 11.5, 11.7, 11.9], "bonds_at_the_saddle": "Cu–C 2.85 Å", "log10_prefactor": 12.6}, {"step": "Cu(hfac)* → Cu* + hfac*", "rev-vdW-DF2": [0.12, 0.83, 4.0, 5.5, 6.6], "r²SCAN+rVV10": [0.44, 1.15, 0.6, 2.8, 4.3], "optB88-vdW": [0.05, 0.77, 4.7, 6.1, 7.1], "RPBE": [0.01, 0.69, 5.6, 6.8, 7.7], "bonds_at_the_saddle": "Cu–O 3.54 Å", "log10_prefactor": 12.9}, {"step": "CF2C(O)CHC(CF3)O* → CF3C(O)CHC(CF)O* + F*", "times": "1/4", "note": "Its lowest proposed path had no saddle. Any further barrier is the height of a pose on that path over the lowest one.", "rev-vdW-DF2": [-1.8, 0.08, 12.2, 12.3, 12.4], "r²SCAN+rVV10": [-1.74, 0.1, 12.0, 12.1, 12.2], "optB88-vdW": [-1.96, 0.04, 12.5, 12.6, 12.6], "RPBE": [-1.72, 0.14, 11.5, 11.7, 11.9], "log10_prefactor": 13.0}, {"step": "CF3C(O)CHC(CF)O* → CF2C(O)CHC(CF)O* + F*", "times": "1/4", "rev-vdW-DF2": [-1.53, 0.24, 10.1, 10.5, 10.8], "r²SCAN+rVV10": [-1.55, 0.23, 10.2, 10.6, 10.9], "optB88-vdW": [-1.69, 0.21, 10.4, 10.7, 11.0], "RPBE": [-1.03, 0.4, 8.4, 9.2, 9.7], "bonds_at_the_saddle": "C–F 1.58 Å", "log10_prefactor": 12.6}, {"step": "CF2C(O)CHC(CF)O* → CC(O)CHC(CF2)O* + F*", "times": "1/4", "rev-vdW-DF2": [-2.48, 0.4, 8.9, 9.6, 10.2], "r²SCAN+rVV10": [-2.61, 0.4, 8.9, 9.6, 10.2], "optB88-vdW": [-2.48, 0.42, 8.6, 9.4, 10.0], "RPBE": [-2.77, 0.37, 9.2, 9.9, 10.4], "bonds_at_the_saddle": "C–F 1.72 Å", "log10_prefactor": 13.1}, {"step": "CC(O)CHC(CF2)O* → CC(O)CHC(CF)O* + F*", "times": "1/4", "rev-vdW-DF2": [-1.58, 0.18, 11.2, 11.5, 11.7], "r²SCAN+rVV10": [-1.69, 0.16, 11.5, 11.7, 11.9], "optB88-vdW": [-1.72, 0.12, 11.9, 12.1, 12.2], "RPBE": [-1.39, 0.28, 10.2, 10.7, 11.0], "bonds_at_the_saddle": "C–F 1.82 Å", "log10_prefactor": 13.1}, {"step": "CC(O)CHC(CF)O* → CC(O)CHC(C)O* + F*", "times": "1/4", "rev-vdW-DF2": [-2.13, 0.15, 12.2, 12.4, 12.6], "r²SCAN+rVV10": [-2.06, 0.29, 10.7, 11.2, 11.5], "optB88-vdW": [-2.17, 0.09, 12.8, 12.9, 13.0], "RPBE": [-2.11, 0.1, 12.8, 12.9, 13.0], "bonds_at_the_saddle": "C–F 1.93 Å", "log10_prefactor": 13.7}, {"step": "CC(O)CHC(C)O* → CCCHC(C)O* + O*", "times": "1/4", "rev-vdW-DF2": [-0.87, 0.96, 3.5, 5.2, 6.5], "r²SCAN+rVV10": [-0.66, 1.09, 2.1, 4.1, 5.5], "optB88-vdW": [-1.11, 0.77, 5.5, 6.9, 7.9], "RPBE": [-0.94, 0.9, 4.1, 5.8, 6.9], "bonds_at_the_saddle": "C–O 1.90 Å", "log10_prefactor": 13.7}, {"step": "CCCHC(C)O* → CHCC* + CCO*", "times": "1/4", "rev-vdW-DF2": [0.82, 1.5, 1.3, 3.3], "r²SCAN+rVV10": [0.83, 1.46, -1.0, 1.6, 3.5], "optB88-vdW": [0.73, 1.5, 3.3], "RPBE": [0.56, 1.14, 2.5, 4.5, 6.0], "bonds_at_the_saddle": "C–C 2.09 Å", "log10_prefactor": 14.5}, {"step": "Al(CH3)2* → Al(CH3)* + CH3*", "times": "1/2", "rev-vdW-DF2": [-0.18, 0.36, 9.6, 10.2, 10.7], "r²SCAN+rVV10": [0.06, 0.47, 8.4, 9.3, 9.9], "optB88-vdW": [-0.29, 0.32, 10.1, 10.7, 11.1], "RPBE": [-0.4, 0.3, 10.3, 10.8, 11.3], "bonds_at_the_saddle": "Al–C 3.56 Å", "log10_prefactor": 13.5}, {"step": "CCO* → C2* + O*", "times": "1/4", "rev-vdW-DF2": [-0.35, 0.79, 4.6, 6.0, 7.0], "r²SCAN+rVV10": [-0.41, 0.9, 3.5, 5.1, 6.2], "optB88-vdW": [-0.48, 0.73, 5.3, 6.5, 7.4], "RPBE": [-0.19, 1.17, 0.6, 2.7, 4.1], "bonds_at_the_saddle": "C–O 1.77 Å", "log10_prefactor": 13.0}, {"step": "Al(CH3)* → Al* + CH3*", "rev-vdW-DF2": [-0.15, 0.39, 7.7, 8.5, 9.0], "r²SCAN+rVV10": [-0.12, 0.43, 7.3, 8.1, 8.7], "optB88-vdW": [-0.17, 0.39, 7.8, 8.5, 9.0], "RPBE": [0.01, 0.63, 5.2, 6.3, 7.1], "bonds_at_the_saddle": "Al–C 3.16 Å", "log10_prefactor": 11.9}, {"step": "CH3* → CH2* + H*", "times": "3/2", "rev-vdW-DF2": [0.47, 1.75, -4.9, -2.0, 0.1], "r²SCAN+rVV10": [0.65, 1.89, -6.4, -3.1, -0.9], "optB88-vdW": [0.37, 1.79, -5.3, -2.3, -0.1], "RPBE": [0.61, 1.88, -6.2, -3.0, -0.8], "bonds_at_the_saddle": "C–H 1.62 Å", "log10_prefactor": 13.5}, {"step": "CH2* → CH* + H*", "times": "3/2", "rev-vdW-DF2": [0.48, 1.59, -2.5, 0.2, 2.2], "r²SCAN+rVV10": [0.37, 1.44, -0.9, 1.6, 3.3], "optB88-vdW": [0.49, 1.7, -3.6, -0.7], "RPBE": [0.56, 1.73, -4.0, -1.0, 1.2], "bonds_at_the_saddle": "C–H 1.79 Å", "log10_prefactor": 14.2}, {"step": "CH* → C* + H*", "times": "1/4", "rev-vdW-DF2": [0.83, 1.92, -5.7, -2.4, 0.0], "r²SCAN+rVV10": [1.11, 2.23, -9.0, -5.0, -2.3], "optB88-vdW": [0.73, 1.89, -5.4, -2.1, 0.2], "RPBE": [0.84, 1.97, -6.2, -2.8, -0.3], "bonds_at_the_saddle": "C–H 1.81 Å", "log10_prefactor": 14.5}, {"step": "CH* + O* → HCO*", "times": "1/2", "rev-vdW-DF2": [0.97, 1.59, -3.9, -0.9, 1.2], "r²SCAN+rVV10": [1.02, 1.7, -5.0, -1.8, 0.4], "optB88-vdW": [1.08, 1.62, -4.1, -1.2, 1.0], "RPBE": [0.84, 1.63, -4.2, -1.2, 0.9], "bonds_at_the_saddle": "C–O 2.27 Å", "log10_prefactor": 13.1}, {"step": "HCO* → CO* + H*", "times": "1/2", "rev-vdW-DF2": [0.73, 0.85, 6.1, 7.5, 8.5], "r²SCAN+rVV10": [0.79, 0.91, 5.5, 7.0, 8.1], "optB88-vdW": [0.7, 0.87, 5.9, 7.4, 8.4], "RPBE": [0.55, 0.71, 7.6, 8.7, 9.5], "bonds_at_the_saddle": "C–H 1.70 Å", "log10_prefactor": 15.0}, {"step": "CO* → CO(g)", "times": "1/2", "rev-vdW-DF2": [0.77, 0.77, 7.7, 8.9, 9.8], "r²SCAN+rVV10": [0.79, 0.79, 7.4, 8.7, 9.6], "optB88-vdW": [0.8, 0.8, 7.3, 8.7, 9.6], "RPBE": [0.46, 0.46, 11.0, 11.7, 12.1], "log10_prefactor": 15.7}, {"step": "CH* + C* → CHC*", "times": "1/4", "rev-vdW-DF2": [-0.18, 1.57, -3.6, -0.7], "r²SCAN+rVV10": [-0.22, 1.63, -4.2, -1.2, 1.0], "optB88-vdW": [-0.17, 1.63, -4.2, -1.1, 1.0], "RPBE": [-0.3, 1.63, -4.2, -1.2, 0.9], "bonds_at_the_saddle": "C–C 2.07 Å", "log10_prefactor": 13.1}, {"step": "CHC* → C2* + H*", "times": "1/4", "rev-vdW-DF2": [0.29, 0.88, 4.1, 5.5, 6.5], "r²SCAN+rVV10": [0.19, 0.87, 4.2, 5.6, 6.6], "optB88-vdW": [0.25, 0.91, 3.8, 5.3, 6.3], "RPBE": [0.43, 1.13, 3.3, 4.6], "bonds_at_the_saddle": "C–H 1.77 Å", "log10_prefactor": 13.3}, {"step": "hfac* + H* → Hhfac*", "times": "7/4", "rev-vdW-DF2": [0.3, 0.98, 2.7, 4.4, 5.7], "r²SCAN+rVV10": [0.17, 0.95, 3.0, 4.7, 5.9], "optB88-vdW": [0.48, 1.12, 1.2, 3.2, 4.6], "RPBE": [0.3, 1.18, 0.6, 2.7, 4.2], "bonds_at_the_saddle": "O–H 1.35 Å", "log10_prefactor": 13.0}, {"step": "Hhfac* → Hhfac(g)", "times": "7/4", "rev-vdW-DF2": [2.96, 2.96, -11.9, -6.5, -2.8], "r²SCAN+rVV10": [3.23, 3.23, -14.8, -8.9, -4.8], "optB88-vdW": [3.22, 3.22, -14.7, -8.8, -4.7], "RPBE": [1.49, 1.49, 3.7, 6.4, 8.2], "log10_prefactor": 19.5}, {"step": "C2* + CH* → CHCC*", "times": "1/2", "rev-vdW-DF2": [-0.53, -1.8, 0.7, 2.5], "r²SCAN+rVV10": [-0.31, 1.68, -4.8, -1.7, 0.4], "optB88-vdW": [-0.52, 1.42, -2.1, 0.5, 2.3], "RPBE": [-0.58, 1.53, -3.3, -0.5, 1.5], "bonds_at_the_saddle": "C–C 1.93 Å", "log10_prefactor": 13.0}, {"step": "CHCC* + H* → CH2CC*", "times": "3/4", "rev-vdW-DF2": [-0.56, 0.68, 6.1, 7.3, 8.1], "r²SCAN+rVV10": [-0.63, 0.71, 5.7, 7.0, 7.9], "optB88-vdW": [-0.45, 0.74, 5.4, 6.7, 7.6], "RPBE": [-0.51, 0.66, 6.3, 7.5, 8.3], "bonds_at_the_saddle": "C–H 1.72 Å", "log10_prefactor": 13.2}, {"step": "CH2CC* + H* → CH3CC*", "times": "3/4", "rev-vdW-DF2": [-0.06, 1.26, -0.5, 1.8, 3.5], "r²SCAN+rVV10": [-0.13, 1.23, -0.2, 2.1, 3.7], "optB88-vdW": [-0.03, 1.38, -1.7, 0.8, 2.6], "RPBE": [-0.42, 1.34, -1.3, 1.2, 2.9], "bonds_at_the_saddle": "C–H 1.68 Å", "log10_prefactor": 12.9}, {"step": "CH3CC* + H* → CH3CCH*", "times": "3/4", "rev-vdW-DF2": [-0.78, 0.79, 3.9, 5.3, 6.3], "r²SCAN+rVV10": [-0.76, 0.82, 3.6, 5.0, 6.1], "optB88-vdW": [-0.75, 0.9, 2.7, 4.3, 5.4], "RPBE": [-0.77, 1.06, 1.0, 2.9, 4.2], "bonds_at_the_saddle": "C–H 1.83 Å", "log10_prefactor": 12.2}, {"step": "CH3CCH* → CH3CCH(g)", "times": "3/4", "rev-vdW-DF2": [1.94, 1.94, -3.0, 0.5, 2.9], "r²SCAN+rVV10": [1.94, 1.94, -2.9, 0.5, 2.9], "optB88-vdW": [2.07, 2.07, -4.3, -0.6, 1.9], "RPBE": [1.35, 1.35, 3.3, 5.7, 7.3], "log10_prefactor": 17.6}, {"step": "Cu* → Cu(s)", "reaction_energy_eV": {"rev-vdW-DF2": -0.56, "r²SCAN+rVV10": -0.84, "optB88-vdW": -0.5, "RPBE": -0.47}}, {"step": "4 Cu(s) + Al* → Cu4Al(s)", "times": "1/4", "reaction_energy_eV": {"rev-vdW-DF2": -0.73, "r²SCAN+rVV10": -0.99, "optB88-vdW": -0.61, "RPBE": -0.83}}, {"step": "1/3 Cu4Al(s) + Al* → 4/3 CuAl(s)", "times": "3/4", "reaction_energy_eV": {"rev-vdW-DF2": -0.55, "r²SCAN+rVV10": -0.81, "optB88-vdW": -0.44, "RPBE": -0.59}}]}, {"dose": "Al(CH3)3", "sum": "Al(CH3)3(g) + 3/2 F* → 1/2 Al(CH3)2* + 1/2 Al(CH3)* + 3/2 CH3F(g)", "steps": [{"step": "Al(CH3)3(g) → Al(CH3)3*", "rev-vdW-DF2": [-1.25, 0.0, 5.0, 4.9, 4.9], "r²SCAN+rVV10": [-1.51, 0.0, 5.0, 4.9, 4.9], "optB88-vdW": [-1.26, 0.0, 5.0, 4.9, 4.9], "RPBE": [-0.37, 0.0, 2.8, 2.4, 2.1]}, {"step": "Al(CH3)3* → Al(CH3)2* + CH3*", "rev-vdW-DF2": [-0.28, 0.05, 12.3, 12.4, 12.4], "r²SCAN+rVV10": [-0.12, 0.11, 11.6, 11.9, 12.0], "optB88-vdW": [-0.32, 0.03, 12.5, 12.6, 12.6], "RPBE": [-0.28, 0.04, 12.4, 12.5, 12.6], "bonds_at_the_saddle": "Al–C 2.78 Å", "log10_prefactor": 12.8}, {"step": "Al(CH3)2* → Al(CH3)* + CH3*", "times": "1/2", "values": "as above"}, {"step": "CH3* + F* → CH3F*", "times": "3/2", "rev-vdW-DF2": [2.66, 3.03, -19.1, -13.4, -9.4], "r²SCAN+rVV10": [2.69, 3.14, -20.2, -14.3, -10.2], "optB88-vdW": [2.78, 3.12, -20.0, -14.2, -10.1], "RPBE": [2.68, 3.05, -19.3, -13.6, -9.6], "bonds_at_the_saddle": "C–F 1.80 Å", "log10_prefactor": 13.2}, {"step": "CH3F* → CH3F(g)", "times": "3/2", "rev-vdW-DF2": [0.38, 0.38, 11.5, 12.1, 12.4], "r²SCAN+rVV10": [0.47, 0.47, 10.6, 11.3, 11.7], "optB88-vdW": [0.43, 0.43, 11.0, 11.6, 12.0], "RPBE": [-0.02, 0.0, 13.0, 13.1, 13.1], "log10_prefactor": 15.4}]}]}, "competing_reactions": {"fastest_steps_of_each_reactant_and_ligand": {"Cu(hfac)2*": [{"step": "Cu(hfac)2* → Cu(CF2C(O)CHC(CF3)O)(hfac)* + F*, with no saddle by assumption", "values": "as above"}, {"step": "Cu(hfac)2* → Cu(hfac)* + hfac*", "values": "as above"}, {"step": "Cu(hfac)2* → Cu(CF3C(O)CC(CF3)O)(hfac)* + H*", "note": "Its top isn't a converged saddle, but is held where a learned potential's was. In DFT further bonds parted beyond its top.", "rev-vdW-DF2": [-0.17, 3.9, 5.5, 6.7], "r²SCAN+rVV10": [-0.08, 1.22, 2.4, 4.2, 5.6], "optB88-vdW": [-0.26, 1.12, 3.4, 5.1, 6.3], "RPBE": [0.01, 1.41, 0.3, 2.5, 4.1], "log10_prefactor": 14.9}, {"step": "Cu(hfac)2* → Cu(hfac)2(g)", "rev-vdW-DF2": [5.24, 5.24, -36.1, -26.5, -19.7], "r²SCAN+rVV10": [5.44, 5.44, -38.3, -28.3, -21.2], "optB88-vdW": [5.73, 5.73, -41.3, -30.7, -23.4], "RPBE": [2.63, 2.63, -8.3, -3.5, -0.2], "log10_prefactor": 19.6}], "Al(CH3)3*": [{"step": "Al(CH3)3* → Al(CH3)2* + CH3*", "values": "as above"}, {"step": "Al(CH3)3* → Al(CH3)3(g)", "rev-vdW-DF2": [1.25, 1.25, 5.7, 7.9, 9.4], "r²SCAN+rVV10": [1.51, 1.51, 2.9, 5.6, 7.4], "optB88-vdW": [1.26, 1.26, 5.6, 7.8, 9.3], "RPBE": [0.37, 0.37, 13.0, 13.1, 13.1], "log10_prefactor": 18.9}], "hfac*": [{"step": "hfac* → CF2C(O)CHC(CF3)O* + F*", "rev-vdW-DF2": [-1.87, 0.01, 12.6, 12.6, 12.6], "r²SCAN+rVV10": [-1.89, 0.0, 12.9, 12.8, 12.8], "optB88-vdW": [-1.96, 0.0, 12.7, 12.7, 12.7], "RPBE": [-2.03, 0.06, 12.0, 12.1, 12.1], "bonds_at_the_saddle": "C–F 1.57 Å", "log10_prefactor": 12.6}, {"step": "hfac* → CF3C(O)CC(CF3)O* + H*", "rev-vdW-DF2": [0.68, 1.77, -3.5, -0.4, 1.7], "r²SCAN+rVV10": [0.75, 1.81, -3.9, -0.8], "optB88-vdW": [0.67, 1.91, -4.9, -1.7, 0.6], "RPBE": [0.55, 1.67, -2.4, 0.5, 2.5], "bonds_at_the_saddle": "C–H 1.56 Å", "log10_prefactor": 15.1}], "CH3*": [{"step": "CH3* → CH2* + H*", "values": "as above"}, {"step": "CH3* → CH3(g)", "rev-vdW-DF2": [2.46, 2.46, -9.4, -5.0, -2.0], "r²SCAN+rVV10": [2.31, 2.31, -7.8, -3.7, -0.9], "optB88-vdW": [2.5, 2.5, -9.7, -5.3, -2.2], "RPBE": [2.09, 2.09, -5.4, -1.8, 0.8], "log10_prefactor": 16.6}]}, "the_precursor_alone": {"about": "One dose and purge of the precursor on the clean face at 400 °C, in rev-vdW-DF2's simulation.", "gases_given_off_less_taken_up_per_nm2": {"Cu(hfac)2(g)": -0.64}, "left_on_each_nm2": {"F*": 7.2, "O*": 0.98, "CCCHC(C)O*": 0.98, "Al*": 0.82, "Cu*": 0.29, "CC(O)CHC(C)O*": 0.22}, "one_of_its_routes": "4/5 CuAl(s) + Cu(hfac)2(g) → 1/5 Cu9Al4(s) + 2 CC(O)CHC(C)O* + 12 F*", "steps": [{"step": "Cu(hfac)2(g) → Cu(hfac)2*", "values": "as above"}, {"step": "Cu(hfac)2* → Cu(CF2C(O)CHC(CF3)O)(hfac)* + F*, with no saddle by assumption", "values": "as above"}, {"step": "Cu(CF2C(O)CHC(CF3)O)(hfac)* → Cu(hfac)* + CF2C(O)CHC(CF3)O*", "values": "as above"}, {"step": "Cu(hfac)* → Cu* + hfac*", "values": "as above"}, {"step": "hfac* → CF2C(O)CHC(CF3)O* + F*", "values": "as above"}, {"step": "CF2C(O)CHC(CF3)O* → CF3C(O)CHC(CF)O* + F*", "times": "2", "values": "as above"}, {"step": "CF3C(O)CHC(CF)O* → CF2C(O)CHC(CF)O* + F*", "times": "2", "values": "as above"}, {"step": "CF2C(O)CHC(CF)O* → CC(O)CHC(CF2)O* + F*", "times": "2", "values": "as above"}, {"step": "CC(O)CHC(CF2)O* → CC(O)CHC(CF)O* + F*", "times": "2", "values": "as above"}, {"step": "CC(O)CHC(CF)O* → CC(O)CHC(C)O* + F*", "times": "2", "values": "as above"}, {"step": "Cu* → Cu(s)", "values": "as above"}, {"step": "9/5 CuAl(s) → 1/5 Cu9Al4(s) + Al*", "times": "4/9", "reaction_energy_eV": {"rev-vdW-DF2": 0.4, "r²SCAN+rVV10": 0.63, "optB88-vdW": 0.31, "RPBE": 0.45}}, {"step": "9/4 Cu(s) + Al* → 1/4 Cu9Al4(s)", "times": "4/9", "reaction_energy_eV": {"rev-vdW-DF2": -0.84, "r²SCAN+rVV10": -1.13, "optB88-vdW": -0.69, "RPBE": -0.91}}]}, "by_thermodynamics": {"about": "Each reactant's most favourable overall reaction by itself or with the film, whatever its rate, among the calculated solids and this network's gases, by rev-vdW-DF2's free energy at 300 °C.", "Cu(hfac)2": {"reaction": "178/5 CuAl(s) + Cu(hfac)2(g) → 61/15 Cu9Al4(s) + 4/3 Al2O3(s) + 19/6 Al4C3(s) + 4 AlF3(s) + 1/2 CH4(g)", "electronic energy, and free energy at 200, 300 and 400 °C with each gas at 1 bar, in eV": {"rev-vdW-DF2": [-48.49, -46.84, -46.42, -46.05], "r²SCAN+rVV10": [-52.62, -50.97, -50.56, -50.18], "optB88-vdW": [-52.23, -50.59, -50.17, -49.8], "RPBE": [-39.83, -38.19, -37.77, -37.4]}, "agreement": "The functionals agree on the sign at 300 °C, where they differ by up to 12.79 eV, or 28% of its mean size."}, "Al(CH3)3": {"reaction": "Al(CH3)3(g) → 1/4 Al4C3(s) + 9/4 CH4(g)", "electronic energy, and free energy at 200, 300 and 400 °C with each gas at 1 bar, in eV": {"rev-vdW-DF2": [-1.58, -1.92, -1.98, -2.05], "r²SCAN+rVV10": [-1.71, -2.04, -2.11, -2.17], "optB88-vdW": [-1.54, -1.87, -1.94, -2.01], "RPBE": [-1.28, -1.62, -1.69, -1.75]}, "agreement": "The functionals agree on the sign at 300 °C, where they differ by up to 0.42 eV, or 22% of its mean size."}}, "decomposition_in_the_gas": {"method": "Single points in Gaussian bases in our DFT code, on PBE0-D3(BJ) structures, for the single steps that a search with the learned potential OrbMol-v2 found likeliest. Saddles have transition-state theory's rates, and bonds that break without one a ceiling, from rejoining at every collision. The rates are for 10 Pa of the vapour in 100 Pa of N2, and are forward ones alone, so less is lost where the products rejoin. Surfaces, chains and routes of several steps aren't counted, and can be far faster. Against 5 measured rates of silanes' and aluminium alkyls' eliminations at high pressure, the rates were off by a mean factor of 18.1 in ωB97M-V, 19.8 in PBE0-D3(BJ) and 86.0 in r²SCAN-D4. As free-energy barriers, in ωB97M-V, 8 differences between them of over 0.2 eV (0.68 on average) were 29% off, and 100% had the right sign. So ωB97M-V missed our pass mark (tenfold, with differences under 50% off and 85% right in sign). No transition metal's rate was checked, nor the slowing at low pressure. These rates aren't in the simulation.", "Cu(hfac)2": {"fastest_at_400_°C": "Cu(hfac)2 → Cu(hfac) + hfac", "log10 of a ceiling on the calculated channels' forward rate per second at 200, 300 and 400 °C": {"ωB97M-V": [-12.0, -6.1, -2.0], "PBE0-D3(BJ)": [-12.3, -6.5, -2.4], "r²SCAN-D4": [-9.9, -5.6, -2.3], "ωB97M(2)": [-8.6, -3.4, 0.3]}}, "Al(CH3)3": {"fastest_at_400_°C": "Al(CH3)3 → Al(CH3)2 + CH3", "log10 of a ceiling on the calculated channels' forward rate per second at 200, 300 and 400 °C": {"ωB97M-V": [-21.6, -14.8, -9.9], "PBE0-D3(BJ)": [-18.9, -12.6, -8.1], "r²SCAN-D4": [-17.6, -11.4, -7.1], "ωB97M(2)": [-21.1, -14.3, -9.6], "CCSD(T)": [-20.3, -13.7, -9.0]}}}}, "simulated_growth": {"about": "Simulated every 25 °C. Growth is the metal's atoms a nm² in the last cycle, and counts from 0.15. It's unlimited, as in chemical vapour deposition, if it's over 30 or if a dose of the precursor by itself still deposits over a quarter as much after 200 to 1,900 s of it, on the shared steps, which lack any traps or routes that this cycle's add. That deposit may then still be changing, by tenfold or more. What one reactant deposits otherwise is named at about that share, and etching is a net loss of the metal. Such rates assume an endless supply of gas. Self-limited growth needn't be saturated, since the cycle may clear the residues that stop a reactant by itself. A window is where growth is self-limited, the metal's share of the deposit is within 9 at.% of the film's, the precursor doesn't go on depositing with its residues, and no foreign solid is named. One is named only if it's favoured at the end of every dose (in unlimited growth, of the precursor's), among the elements and the incomplete set of compounds, nearly all binary, that were calculated. The face also has to hold over one atom a nm² of each of its foreign elements, even if only in whole ligands, so a solid may be favoured within a window too. Of several, the one that gains most for each of its atoms is named, though another may be more stable. All four functionals put every checked deposition from a halide, a carbonyl or RuO4 too far uphill, by about half of its enthalpy's mean size, so a lack of growth, or etching, may be false even where they agree.", "doubt": "As the precursor lands, a ligand already lets go of much of its hold on the metal, so its binding includes that, and its first barriers aren't those of the whole molecule. Whether a search finds such a form is partly chance, and can make similar precursors' binding differ by over 2 eV. The precursor's carbon has no sink in the model's main runs, so any that stays shuts the face, and limits the growth by assumption. A lack of deposition by the precursor alone, or a window's upper end, is therefore no sign that it's stable. In the other limit, if its carbon can also become graphite with no barrier, which may be too easy, the precursor alone still stops up to 650 °C in rev-vdW-DF2. Other residues, or fragments that don't reach bare C, can still shut the face, so that is no sign of stability either. Near or below the simulated amounts of F*, DFT's layers rebuild the face or react, so their saturation is unsure, and a real face may go on reacting.", "rev-vdW-DF2": {"outcomes": {"50 to 325 °C": "no growth of CuAl, with solid Al2O3 favoured", "350 to 450 °C": "no growth of CuAl, with solid Al2O3 favoured; the co-reactant by itself, from the clean face, goes on depositing its own metal", "475 to 500 °C": "the cycles deposit an excess of the co-reactant's metal, with solid Al2O3 favoured; the co-reactant by itself, from the clean face, goes on depositing its own metal", "525 to 650 °C": "the cycles deposit an excess of the co-reactant's metal, with solid C favoured; the co-reactant by itself, from the clean face, goes on depositing its own metal"}, "°C": [100, 150, 200, 250, 300, 350, 400], "Cu in a cycle": [0, 0, 0, 0, 0, 0, 0], "Al in a cycle": [0, 0, 0, 0, 0, 0, 0], "Cu from the precursor alone, with no sink for its carbon": [0, 0, 0, 0, 0, 0, 0], "Cu from the precursor alone, if its residues can form solids, and its carbon graphite, with no barrier": [0, 0, 0, 0, 0, 0, 0], "atoms from Al(CH3)3 alone, in one dose after a long exposure of the clean face": [0, 0, 0, 0, 0.026, 0.36, 3.6], "still_changing_in_the_last_cycle": "550 to 650 °C", "C left in broken ligands by its first dose": [7.3, 7.1, 7.0, 6.6, 6.2, 6.1, 6.0], "at_400_°C_where_the_cycles_give_no_growth": {"left_on_each_nm2": {"F*": 7.2, "O*": 0.98, "CCCHC(C)O*": 0.98, "Al*": 0.83}, "most_limiting_step": "None was confirmed. Making Al(CH3)* → Al* + CH3* ten times faster both ways raises the growth a few cycles later from 6.1e-05 to 0.00015, the most of 1 tried that pile up no residue, but that gain fades. Over the last 20 of 200 more cycles the mean growth is 7.5e-05 with that haste, and 7.3e-05 without. No other step was followed so long."}}, "r²SCAN+rVV10": {"outcomes": {"50 to 250 °C": "no growth of CuAl, with solid Al2O3 favoured", "275 to 300 °C": "no growth of CuAl, with solid Al2O3 favoured; the co-reactant by itself, from the clean face, goes on depositing its own metal", "325 to 475 °C": "no growth of CuAl, with solid C favoured; the co-reactant by itself, from the clean face, goes on depositing its own metal", "500 to 525 °C": "the cycles deposit an excess of the co-reactant's metal, with solid C favoured; the co-reactant by itself, from the clean face, goes on depositing its own metal", "550 °C": "the cycles deposit an excess of the co-reactant's metal, with solid Al2O3 favoured; the co-reactant by itself, from the clean face, goes on depositing its own metal", "575 to 600 °C": "the cycles deposit an excess of the co-reactant's metal, with solid C favoured; the co-reactant by itself, from the clean face, goes on depositing its own metal", "625 to 650 °C": "the cycles deposit an excess of the co-reactant's metal, off the film's composition, with solid C favoured; the co-reactant by itself, from the clean face, goes on depositing its own metal"}, "°C": [100, 150, 200, 250, 300, 350, 400], "Cu in a cycle": [0, 0, 0, 0, 0, 0, 0], "Al in a cycle": [0, 0, 0, 0, 0, 0, 0], "Cu from the precursor alone, with no sink for its carbon": [0.0067, 0, 0, 0, 0, 0, 0], "Cu from the precursor alone, if its residues can form solids, and its carbon graphite, with no barrier": [0.0067, 0, 0, 0, 0, 0, 0], "atoms from Al(CH3)3 alone, in one dose after a long exposure of the clean face": [0, 0, 0, 0.043, 0.8, 9.1, 72], "still_changing_in_the_last_cycle": "575 to 600 °C", "C left in broken ligands by its first dose": [4.0, 5.7, 6.4, 6.4, 6.3, 6.2, 6.1], "at_400_°C_where_the_cycles_give_no_growth": {"left_on_each_nm2": {"F*": 7.3, "O*": 0.73, "CCCHC(C)O*": 0.73, "Al*": 0.57}, "most_limiting_step": "None was confirmed. Making Al(CH3)* → Al* + CH3* ten times faster both ways raises the growth a few cycles later from 4.8e-05 to 0.00023, the most of 2 tried that pile up no residue, but that gain fades. Over the last 20 of 200 more cycles the mean growth is 9.7e-05 with that haste, and 9.4e-05 without. No other step was followed so long."}}, "optB88-vdW": {"outcomes": {"50 to 325 °C": "no growth of CuAl, with solid Al2O3 favoured", "350 to 400 °C": "no growth of CuAl, with solid Al2O3 favoured; the co-reactant by itself, from the clean face, goes on depositing its own metal", "425 to 550 °C": "the cycles deposit an excess of the co-reactant's metal, with solid Al2O3 favoured; the co-reactant by itself, from the clean face, goes on depositing its own metal", "575 to 650 °C": "the cycles deposit an excess of the co-reactant's metal, with solid C favoured; the co-reactant by itself, from the clean face, goes on depositing its own metal"}, "°C": [100, 150, 200, 250, 300, 350, 400], "Cu in a cycle": [0, 0, 0, 0, 0, 0, 0], "Al in a cycle": [0, 0, 0, 0, 0, 0, 0], "Cu from the precursor alone, with no sink for its carbon": [0, 0, 0, 0, 0, 0, 0], "Cu from the precursor alone, if its residues can form solids, and its carbon graphite, with no barrier": [0, 0, 0, 0, 0, 0, 0.0059], "atoms from Al(CH3)3 alone, in one dose after a long exposure of the clean face": [0, 0, 0, 0, 0, 0.28, 2.8], "still_changing_in_the_last_cycle": "425, 575 and 625 to 650 °C", "C left in broken ligands by its first dose": [7.7, 7.5, 7.0, 6.2, 5.9, 5.9, 5.9], "at_400_°C_where_the_cycles_give_no_growth": {"left_on_each_nm2": {"F*": 7.1, "O*": 1.2, "CCCHC(C)O*": 1.2, "Al*": 1.1}}}, "RPBE": {"outcomes": {"50 to 150 °C": "no growth of CuAl, with solid Al2O3 favoured", "175 to 200 °C": "no growth of CuAl, with solid C favoured", "225 to 275 °C": "no growth of CuAl, with solid Al2O3 favoured", "300 to 575 °C": "no growth of CuAl, with solid Al2O3 favoured; the co-reactant by itself, from the clean face, goes on depositing its own metal", "600 to 650 °C": "the cycles deposit an excess of the co-reactant's metal, with solid Al2O3 favoured; the co-reactant by itself, from the clean face, goes on depositing its own metal"}, "°C": [100, 150, 200, 250, 300, 350, 400], "Cu in a cycle": [0, 0, 0, 0, 0, 0, 0], "Al in a cycle": [0, 0, 0, 0, 0.011, 0.049, 0.051], "Cu from the precursor alone, with no sink for its carbon": [0, 0, 0, 0, 0, 0, 0], "Cu from the precursor alone, if its residues can form solids, and its carbon graphite, with no barrier": [0, 0, 0, 0, 0, 0, 0], "atoms from Al(CH3)3 alone, in one dose after a long exposure of the clean face": [0, 0, 0, 0.014, 0.28, 3.4, 28], "still_changing_in_the_last_cycle": "375 to 425 and 475 °C", "C left in broken ligands by its first dose": [7.6, 7.0, 6.2, 5.4, 5.0, 5.0, 5.0], "at_400_°C_where_the_cycles_give_no_growth": {"left_on_each_nm2": {"F*": 6.0, "Al*": 5.7, "O*": 1.0, "CCCHC(C)O*": 0.97}}}, "rev-vdW-DF2, if every adsorbate crowds every other": {"50 to 300 °C": "no growth of CuAl, with solid Al2O3 favoured", "325 to 650 °C": "no growth of CuAl, with solid Al2O3 favoured; the co-reactant by itself, from the clean face, goes on depositing its own metal"}}, "one_simulated_cycle": {"about": "Cycle 100 of rev-vdW-DF2's simulation at 400 °C, on each nm². Only the largest amounts are given.", "doses": [{"dose": "Cu(hfac)2", "gases_given_off_less_taken_up": {}, "left_after_its_purge": {"F*": 7.2, "O*": 0.98, "CCCHC(C)O*": 0.98, "Al*": 0.83, "Cu*": 0.28, "CC(O)CHC(C)O*": 0.22}, "change_in_solids": {}}, {"dose": "Al(CH3)3", "gases_given_off_less_taken_up": {}, "left_after_its_purge": {"F*": 7.2, "O*": 0.98, "CCCHC(C)O*": 0.98, "Al*": 0.83, "Cu*": 0.28, "CC(O)CHC(C)O*": 0.22}, "change_in_solids": {}}]}, "simulated_window_up_to_400_°C": {"rev-vdW-DF2": "none", "r²SCAN+rVV10": "none", "optB88-vdW": "none", "RPBE": "none", "agreement": "No functional has one.", "rev-vdW-DF2, if every adsorbate crowds every other": "none"}}